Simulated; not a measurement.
{"formula": "In2O3", "space_group": "Ia-3", "property": "point defect", "of": {"defect": "H on O's site"}, "method": {"name": "HSE06 supercell at one k-point, with the atoms relaxed from where r²SCAN left them after a search in PBEsol, and corrected for its size, with r²SCAN's changes of energy in a larger supercell of 160 atoms", "program": "VASP 6.6.1, with our DFT code for the band gap and the permittivities, and pydefect 0.10.1 for the correction", "known_error": "This sort of defect wasn't checked systematically, but donors' levels deeper than 0.1 eV were 0.3 eV from measured ones on average, and anion vacancies' 0.5 eV; those tests had no larger supercell and no relaxation in the hybrid. This method failed a later check on impurities of many sorts, though it would have passed without the cases in Ge. It missed 11 of 52 measured levels, and we allowed at most a fifth. With each missed one put at a band edge, it was off by 17% of the gap on average, and a guess of mid-gap by 24%. That leaves out 54 more, which it hadn't settled or hadn't been run for. Of the 33 in hosts other than Ge it missed 2, and was off by 9%, against that guess's 24%."}, "notes": ["Charges from +1 to −1 were calculated, in a supercell of 80 atoms whose images lie 10.2 Å apart. There, at one mean-value k-point, away from Γ, VASP relaxed twelve defect structures with PBEsol, and then, with r²SCAN, the best at each charge that the defect held. A relaxation stops, often at its first step in the second functional, once it is predicted to gain under 4 meV more in the first or 8 meV in the second, and that gain is counted. One that runs out of steps may have up to 50 meV left. The size correction (after Kumagai and Oba) uses a static permittivity of 10.5.", "A DX centre isn't ruled out, since the search has missed that deep state of charge −1 in other such donors. Only the nearest neighbours are listed, so longer bonds may be left out.", "The remaining notes are on the crystal's structure and ground state.", "The gap of an oxide of Zn, Cd, In or tetravalent Sn in r²SCAN is often half the real one."], "caution": "Some of these results are doubtful; see the notes after them.", "structure": {"cell": {"a": 10.158}, "sites": [["In", "8a", 0, 0, 0], ["In", "24d", 0.2839, 0, 0.25], ["O", "48e", 0.0954, 0.1402, 0.6321]], "relaxed_in": "r²SCAN", "starting_structure": "a measured one from the Crystallography Open Database"}, "values": {"host_band_gap_eV": 2.6, "stable_charges": [1, 0], "further_charges_may_be_stable": true, "transition_levels": [{"charges": "+1/0", "above_valence_band_eV": 2.57, "below_conduction_band_eV": 0.03, "kind": "shallow donor"}]}, "ground_state": {"method": "r²SCAN", "program": "our DFT code", "energy_above_hull_meV_per_atom": 0, "magnetic_order": "none"}, "notes_on_the_results": {"notes": ["VASP then relaxed the perfect cell and two of the defect's structures in HSE06, on the same lattice. The perfect cell's atoms hardly moved. The valence-band top is the perfect cell's highest level, moved by r²SCAN's step from its k-point to the true top, and the gap of 2.6 eV is HSE06's by our DFT code.", "With r²SCAN, VASP also relaxed the states that are stable or nearly so in a larger supercell, of 160 atoms whose images lie 14.4 Å apart, and corrected them likewise. That changed their energies by +0.01 eV at +1. HSE06 wasn't run in that cell, and its energies at those charges are given the same changes.", "As the Fermi level rises through the gap, the defect's charge goes from +1 to 0. (+1/0) is shallow: no deeper state of its electron was found, and a hydrogen-like model with a calculated band mass of 0.21 free-electron masses binds it by roughly 0.026 eV. No negative state was found to be stable in the gap.", "Counting from the valence-band top, the study from r²SCAN's energies, in the same gap, has (+1/0) shallow, about 0.026 eV from the conduction-band bottom by a hydrogen-like model.", "At a charge of +1, it has 4 In at 2.07 to 2.44 Å, where O had 4 In at 2.14 to 2.22 Å.", "In HSE06 some of the charge is in a band at a charge of 0, so that state is left out.", "The defect's own relaxation in HSE06 gained 0.01 eV at +1.", "These further numbers aren't settled. A state at a charge of 0 isn't counted, since some of the charge is in a band. If it is counted, then by HSE06's own states, at +1 and 0, (+1/0) lies 0.71 eV inside the conduction band. The energy of so spread an electron depends on the cell. At its one k-point, the perfect crystal's lowest empty level lies 0.94 eV above the conduction-band bottom, and the electron gains up to 0.12 eV by exchange with itself.", "A shallow level's depth isn't the hybrid's own, since the model takes its mass and permittivity from the study in r²SCAN. HSE06 often makes so wide a gap too narrow, by a few tenths of an eV or, in the widest, by over 2 eV, so levels may lie further from one edge or both than is given, and one just inside the true gap may be missed."]}, "run_times": {"this_property": ["Our DFT code, r²SCAN single point (40 atoms, 3×3×3 k-mesh): 7 s on 4 vCPUs (AMD EPYC).", "Our DFT code, HSE06 single point with band energies (40 atoms, 3×3×3 k-mesh, bands at 4 k-points): 1.7 min on 32 vCPUs (AMD EPYC).", "Our DFT code, r²SCAN single point with band energies (40 atoms, 32 k-points, bands at 4 k-points): 18 s on 4 vCPUs (AMD EPYC).", "Our DFT code, r²SCAN DFPT Γ-point phonons, permittivity and Born charges with their ground state (40 atoms, 3×3×3 k-mesh, 3×3×3 k-mesh for the density and further k-points of its own for the field's response): 2.6 min on 16 vCPUs (AMD EPYC).", "pydefect, finite-size charge corrections, 13 runs: 2 to 3 s each on 4 vCPUs (Intel Xeon), summing to 27 s.", "Its runs, timed or not, include those on the perfect crystal, and the semilocal search for the defect's structures."]}}